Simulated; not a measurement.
{"formula": "Rb3LaAc2S6", "space_group": "C2/m", "property": "effective masses", "method": {"name": "r²SCAN+rVV10 without spin–orbit coupling or phonons, as the bare bands' conductivity masses, averaged over each edge's carriers at 300 K", "program": "The DFT code and BoltzTraP2 26.3.1"}, "notes": ["A carrier's mass is the harmonic mean over directions.", "The distance to the next band is the least at one k-point, among the states within 0.1 eV of the edge.", "Spin–orbit coupling on its heavy atoms can change the masses markedly.", "Coordinates of k are in the reciprocal axes of the conventional cell.", "The remaining notes are on the crystal's structure and ground state.", "The gap in r²SCAN+rVV10 is typically 20 to 30% too narrow, by our tests."], "caution": "Some of these results are doubtful; see the notes after them.", "values": {"electron_mass_mₑ": 0.63, "electron_masses_by_direction_mₑ": {"at 13° from [10−1]": 0.66, "across that direction": 0.62}, "electron_density_of_states_mass_mₑ": 1.5, "effective_density_of_conduction_states_at_300_K_per_cm3": 4.5e+19, "conduction_bottom_at": "zone-boundary point k = (1, 0, 0)", "distance_to_the_next_conduction_band_eV": 0.27, "hole_mass_mₑ": 3.0, "hole_masses_by_direction_mₑ": {"along b": 2.4, "at 30° from [101]": 2.7, "at 11° from [10−1]": 5.1}, "hole_density_of_states_mass_mₑ": 4.9, "effective_density_of_valence_states_at_300_K_per_cm3": 2.8e+20, "valence_top_at": "Γ", "distance_to_the_next_valence_band_eV": 0.0}, "structure": {"cell": {"a": 19.814, "b": 4.389, "c": 9.153, "beta": 106.6}, "sites": [["Rb", "2a", 0, 0, 0], ["Rb", "4i", 0.3334, 0, 0.6662], ["La", "2c", 0, 0, 0.5], ["Ac", "4i", 0.3346, 0, 0.169], ["S", "4i", 0.1539, 0, 0.6028], ["S", "4i", 0.1759, 0, 0.0602], ["S", "4i", 0.4918, 0, 0.2822]], "relaxed_in": "r²SCAN+rVV10", "starting_structure": "a calculated one from the Alexandria database"}, "ground_state": {"method": "r²SCAN+rVV10", "program": "dft", "energy_above_hull_meV_per_atom": 3, "magnetic_order": "none"}, "notes_on_the_results": {"on_the_method": {"known_error": "We have no test on bands as narrow as its holes', whose masses depend strongly on the functional, and whose real carriers often hop as small polarons, while in our tests the electrons' masses of 12 semiconductors were 8% off HSE06's."}}, "run_times": {"this_property": ["r²SCAN+rVV10 single point with band energies, 6 runs (12 atoms, 24 k-points): from 15 s (bands at 50 k-points) to 52 s (bands at 282 k-points) on 16 vCPUs, summing to 2.6 min.", "r²SCAN+rVV10 single point with band energies (12 atoms, 24 k-points, bands at 1 k-point): 34 s on 4 vCPUs (Intel Xeon).", "BoltzTraP2, band interpolation and Boltzmann transport (12 atoms, 9 bands, 761 irreducible k-points): 27 s on 4 vCPUs (AMD EPYC).", "Together these used 46 vCPU-minutes."]}}